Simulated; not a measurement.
{"material": "amorphous SiO₂/largely crystalline HfO₂ with an oxide layer of Sm", "family": "dipole layers between amorphous silica and largely crystalline hafnia", "design": {"dopant": "Sm", "codopant": null, "share": 50}, "added_cations_1e14_per_cm2": {"Sm": 7.26}, "method": "Learned potentials made this structure. NEP89 quenched the two films, and PET-MAD relaxed them, and then, with every mass set to 25 u, melted the middle of the stack at 5000 K, held it at 3200 K for 4.5 ps, cooled it to 1400 K in 9 ps and then to 100 K, and relaxed it. r²SCAN in our DFT code at 500 eV (PAW, Γ point, dipole correction) then relaxed it for up to 12 steps, towards 0.12 eV/Å. Atoms tagged 0 stayed where the potentials put them, and those tagged 2 moved as one body. The undoped stacks' and crystalline oxides' values were calculated beforehand in our DFT code, with the same PAW files. A threshold shift is the vacuum step of a blank, which is the same stack with a layer of HfO₂, less this stack's. The learned potential is poor for open 4f shells, so it melted Y in place of Sm, and only the DFT relaxation tells the two apart. There Sm is trivalent, with its 4f electrons held in the core, so their levels are left out of the gap.", "check_against_measurements": "This method missed its check: for six elements, differences between mean shifts were 0.32 V off, where 0.25 was allowed and predicting no change gives 0.44. That supports a large change's direction, and not its size. The other quantities are unchecked. No measured shift was compared for Sm.", "limits": "There is no silicon channel, gate metal or fixed charge, and the layer was put at the interface by hand. The potentials have no explicit long-range electrostatics. PET-MAD's energies favour large dipoles more than r²SCAN's do, so it probably exaggerates differences between layers. The slab's free faces can set its gap. The melt's height is fixed by an assumed volume for each oxide, which the added thickness mostly repeats.", "note": "This is one small glass. Its step scatters from glass to glass by 0.6 to 1.2 V, depending on the layer, so only the mean of many is a prediction. A state's shares are as our DFT code divides it among the atoms, and another division would give other shares.", "caution": "Some of these results are doubtful; see the notes after them.", "zero_of_the_shifts": "The blank only adds HfO₂ to HfO₂, which should shift nothing, yet its vacuum step lies 0.26 ± 0.05 V from that of the stack with no layer, for an unknown cause. So the zero of these shifts is unsure by about that much, and those from the blank were mostly more negative than the measured ones.", "threshold_shift_of_all_cells_V": {"mean": -0.612, "standard_error": 0.08, "cells": 127, "mean_from_the_stack_with_no_layer": -0.344}, "r2SCAN": {"vacuum_step_hafnia_less_silica_eV": -1.173, "slab_gap_eV": 3.449, "highest_filled_state_shares": {"O": 0.94, "Si": 0.01, "Hf": 0.0, "Sm": 0.05}, "lowest_empty_state_shares": {"O": 0.4, "Si": 0.0, "Hf": 0.59, "Sm": 0.01}, "threshold_shift_V": -0.352, "largest_force_left_eV_per_angstrom": 0.062, "dopants": {"Sm": {"effective_coordination_number": 5.1, "oxygen_bond_angstrom": 2.307, "share_of_its_oxygens_on_Si": 0.36, "share_of_its_oxygens_on_Hf": 0.64}}, "Si_O_Si_bridges": 42, "oxygens_on_one_Si": 11, "O_O_bonds": 0}, "structure_from_the_learned_potentials": {"cell_angstrom": [10.5, 10.5, 29.0], "elements": "O Si Si O O O Si O O O O Si O Si Si O Si Si O O O Si Si O O O O O O O O O Si O O O Si Si O O O Si O O O O Si O Si O Si O O O O Si O O Si Si O O Si Si O O Si O Si O O O Hf O O Hf O O Hf O O O Hf Hf Hf O O Hf O O Hf O O Hf O O O Hf O O O O O O Hf Hf O O O O O O O O O O O Hf Hf O O O O O O Hf Hf O O Hf O O Hf Hf Hf O O O O Hf O Hf Hf Hf Sm O O O Sm Sm O O Sm Sm Sm O O O O O Sm Sm O O", "tags": "11011110011110101111101110110111100101000000001100000110011111001001000012212211222112212211122211111112211121121222122111212212221122222111122111111111111111111111", "positions_angstrom": [[0.906, 2.766, 12.282], [1.831, 8.223, 9.322], [0.545, 3.571, 8.727], [6.604, 0.993, 14.736], [1.58, 2.68, 9.61], [10.133, 4.282, 9.864], [4.505, 2.227, 11.289], [4.433, 6.752, 5.14], [5.133, 9.379, 5.636], [7.654, 9.014, 9.795], [4.818, 5.429, 9.415], [7.752, 4.808, 13.237], [5.412, 3.387, 14.832], [8.955, 9.348, 6.777], [6.518, 9.003, 11.05], [5.259, 4.156, 5.196], [3.377, 9.714, 14.139], [6.269, 2.385, 13.941], [2.731, 6.667, 12.742], [5.177, 2.121, 9.826], [8.673, 4.96, 11.863], [8.358, 6.497, 8.031], [2.843, 10.05, 11.405], [1.336, 10.07, 11.937], [5.432, 2.032, 12.547], [4.256, 7.725, 7.578], [8.798, 6.418, 9.576], [4.661, 9.177, 15.034], [6.817, 6.023, 7.954], [3.464, 3.52, 11.372], [7.668, 3.094, 13.424], [6.282, 5.385, 13.023], [5.928, 0.75, 9.28], [9.848, 2.943, 7.753], [9.446, 10.3, 7.991], [5.678, 7.652, 11.06], [4.066, 5.213, 5.574], [2.002, 2.666, 11.196], [5.896, 3.523, 7.607], [5.955, 1.586, 5.681], [10.474, 4.151, 5.464], [6.244, 3.152, 6.061], [1.408, 8.662, 7.814], [2.59, 8.597, 5.573], [10.284, 9.016, 5.851], [8.441, 7.936, 7.351], [8.706, 4.946, 10.279], [9.648, 10.357, 10.678], [6.064, 0.06, 6.295], [7.864, 3.404, 5.874], [1.165, 8.214, 6.281], [2.559, 4.74, 5.127], [1.379, 4.453, 7.63], [7.539, 1.028, 9.294], [3.794, 9.473, 12.558], [1.242, 4.994, 6.078], [0.971, 6.608, 6.11], [2.589, 6.75, 9.272], [0.027, 9.222, 11.475], [8.608, 10.288, 9.435], [5.505, 10.218, 10.452], [7.281, 4.268, 9.75], [9.262, 3.897, 6.538], [3.867, 6.323, 8.367], [2.871, 9.311, 9.966], [5.434, 0.229, 7.794], [4.122, 8.143, 5.98], [8.829, 5.136, 14.368], [6.134, 4.733, 8.668], [9.126, 5.378, 7.18], [7.634, 10.082, 6.138], [3.843, 5.244, 7.173], [1.989, 4.647, 16.129], [5.581, 7.619, 22.057], [5.58, 10.342, 21.863], [1.829, 10.09, 19.587], [9.08, 7.618, 22.055], [7.332, 5.132, 23.818], [0.484, 2.547, 18.195], [7.2, 9.469, 12.422], [9.083, 10.342, 21.864], [0.33, 2.692, 23.868], [9.08, 3.84, 23.445], [9.114, 10.433, 19.733], [3.7, 1.898, 18.171], [3.83, 5.133, 23.818], [9.079, 2.368, 22.055], [5.81, 10.231, 19.596], [3.83, 7.941, 23.87], [7.33, 2.691, 23.873], [9.005, 5.397, 19.708], [0.32, 6.146, 20.224], [7.298, 6.503, 20.182], [9.082, 9.089, 23.447], [0.331, 7.941, 23.869], [0.331, 10.383, 23.82], [9.444, 3.591, 18.968], [5.217, 4.293, 16.601], [5.317, 9.009, 17.991], [1.116, 4.776, 14.401], [2.219, 2.849, 19.263], [5.875, 6.003, 17.78], [7.285, 9.118, 16.04], [0.33, 5.133, 23.818], [2.081, 3.839, 23.444], [0.332, 7.772, 17.681], [7.259, 4.004, 19.925], [2.248, 8.466, 18.36], [7.33, 10.382, 23.82], [0.672, 2.659, 16.176], [1.444, 6.734, 16.324], [9.082, 5.092, 21.86], [7.068, 3.518, 16.988], [2.081, 10.341, 21.863], [5.581, 5.093, 21.862], [5.581, 2.368, 22.058], [9.141, 1.217, 18.176], [5.581, 3.839, 23.445], [7.33, 6.504, 22.344], [2.77, 0.674, 14.29], [7.327, 1.092, 20.241], [5.951, 1.144, 18.112], [2.081, 2.367, 22.055], [0.026, 9.049, 19.396], [3.831, 2.692, 23.871], [3.83, 1.252, 22.346], [5.674, 5.26, 19.684], [7.331, 7.94, 23.872], [2.08, 5.092, 21.862], [2.081, 9.088, 23.446], [0.359, 1.013, 20.243], [7.554, 9.178, 19.375], [0.33, 6.503, 22.344], [5.582, 9.089, 23.447], [0.329, 1.253, 22.345], [2.08, 7.619, 22.053], [3.83, 10.383, 23.821], [10.298, 9.064, 16.388], [3.818, 0.486, 19.873], [5.713, 10.425, 16.276], [9.151, 6.668, 18.085], [7.33, 1.253, 22.346], [3.83, 6.504, 22.344], [7.588, 2.578, 18.574], [8.395, 9.8, 14.168], [1.624, 0.742, 17.969], [4.839, 3.664, 18.684], [3.108, 1.224, 11.231], [3.491, 7.85, 16.598], [1.056, 6.955, 13.896], [3.928, 6.179, 20.202], [3.808, 5.725, 16.079], [1.069, 0.36, 15.645], [10.106, 3.149, 14.098], [4.557, 6.083, 11.902], [2.226, 8.738, 14.82], [9.991, 8.507, 12.817], [0.562, 8.149, 10.328], [1.044, 4.628, 17.877], [3.413, 3.228, 16.648], [2.173, 5.011, 19.691], [7.234, 7.732, 17.734], [9.834, 0.896, 14.421], [3.862, 0.48, 16.796]]}, "structure_after_r2SCAN": {"cell_angstrom": [10.5, 10.5, 29.0], "elements": "O Si Si O O O Si O O O O Si O Si Si O Si Si O O O Si Si O O O O O O O O O Si O O O Si Si O O O Si O O O O Si O Si O Si O O O O Si O O Si Si O O Si Si O O Si O Si O O O Hf O O Hf O O Hf O O O Hf Hf Hf O O Hf O O Hf O O Hf O O O Hf O O O O O O Hf Hf O O O O O O O O O O O Hf Hf O O O O O O Hf Hf O O Hf O O Hf Hf Hf O O O O Hf O Hf Hf Hf Sm O O O Sm Sm O O Sm Sm Sm O O O O O Sm Sm O O", "tags": "11011110011110101111101110110111100101000000001100000110011111001001000012212211222112212211122211111112211121121222122111212212221122222111122111111111111111111111", "positions_angstrom": [[0.941, 2.662, 12.154], [1.843, 8.217, 9.299], [0.545, 3.571, 8.727], [6.538, 1.178, 14.651], [1.606, 2.648, 9.532], [10.138, 4.269, 9.877], [4.546, 2.251, 11.193], [4.433, 6.752, 5.14], [5.133, 9.379, 5.636], [7.664, 9.067, 9.747], [4.81, 5.409, 9.398], [7.792, 5.073, 13.281], [5.217, 3.529, 14.582], [8.955, 9.348, 6.777], [6.494, 9.009, 10.964], [5.259, 4.156, 5.196], [3.501, 9.67, 13.972], [6.225, 2.556, 13.842], [2.612, 6.802, 12.562], [5.181, 2.168, 9.721], [8.681, 4.99, 11.864], [8.358, 6.497, 8.031], [2.9, 10.033, 11.313], [1.392, 10.091, 11.852], [5.576, 2.148, 12.373], [4.256, 7.725, 7.578], [8.81, 6.421, 9.573], [4.775, 9.166, 14.88], [6.817, 6.023, 7.954], [3.473, 3.509, 11.299], [7.621, 3.362, 13.511], [6.36, 5.726, 13.139], [5.944, 0.789, 9.243], [9.848, 2.943, 7.753], [9.446, 10.3, 7.991], [5.66, 7.661, 10.848], [4.066, 5.213, 5.574], [2.058, 2.61, 11.1], [5.896, 3.523, 7.607], [5.955, 1.586, 5.681], [10.474, 4.151, 5.464], [6.244, 3.152, 6.061], [1.408, 8.662, 7.814], [2.59, 8.597, 5.573], [10.284, 9.016, 5.851], [8.441, 7.936, 7.351], [8.712, 4.955, 10.278], [9.664, 10.456, 10.64], [6.064, 0.06, 6.295], [7.864, 3.404, 5.874], [1.165, 8.214, 6.281], [2.559, 4.74, 5.127], [1.379, 4.453, 7.63], [7.548, 1.084, 9.257], [3.87, 9.367, 12.399], [1.242, 4.994, 6.078], [0.971, 6.608, 6.11], [2.577, 6.736, 9.256], [0.048, 9.299, 11.387], [8.61, 10.344, 9.415], [5.513, 10.276, 10.421], [7.283, 4.278, 9.757], [9.262, 3.897, 6.538], [3.867, 6.323, 8.367], [2.9, 9.314, 9.874], [5.434, 0.229, 7.794], [4.122, 8.143, 5.98], [8.933, 5.467, 14.316], [6.134, 4.733, 8.668], [9.126, 5.378, 7.18], [7.634, 10.082, 6.138], [3.843, 5.244, 7.173], [1.878, 4.626, 15.9], [5.479, 7.684, 21.819], [5.478, 10.407, 21.625], [1.7, 10.122, 19.375], [8.978, 7.683, 21.817], [7.23, 5.197, 23.58], [0.352, 2.57, 17.961], [7.133, 9.427, 12.359], [8.981, 10.407, 21.626], [0.228, 2.757, 23.63], [8.978, 3.904, 23.207], [8.99, 10.517, 19.499], [3.56, 1.918, 17.97], [3.727, 5.198, 23.58], [8.976, 2.433, 21.817], [5.684, 10.322, 19.416], [3.728, 8.006, 23.632], [7.228, 2.756, 23.636], [8.93, 5.431, 19.477], [0.218, 6.212, 19.996], [7.212, 6.564, 19.909], [8.98, 9.154, 23.209], [0.229, 8.006, 23.632], [0.229, 10.448, 23.583], [9.328, 3.598, 18.802], [5.049, 4.36, 16.395], [5.192, 9.115, 17.864], [1.128, 4.763, 14.144], [2.069, 2.847, 19.044], [5.598, 6.14, 17.54], [7.257, 9.364, 16.056], [0.227, 5.198, 23.58], [1.979, 3.904, 23.207], [0.238, 7.811, 17.411], [7.128, 4.079, 19.675], [2.12, 8.488, 18.194], [7.228, 10.446, 23.582], [0.634, 2.685, 15.947], [1.395, 6.698, 16.192], [8.98, 5.157, 21.623], [6.909, 3.626, 16.794], [1.979, 10.406, 21.625], [5.479, 5.158, 21.624], [5.479, 2.433, 21.82], [9.011, 1.266, 17.906], [5.479, 3.904, 23.207], [7.228, 6.569, 22.107], [2.99, 0.673, 14.022], [7.224, 1.204, 20.002], [5.785, 1.267, 17.928], [1.979, 2.432, 21.818], [-0.141, 9.143, 19.045], [3.728, 2.757, 23.633], [3.728, 1.317, 22.108], [5.552, 5.346, 19.457], [7.229, 8.006, 23.634], [1.978, 5.158, 21.624], [1.979, 9.154, 23.208], [0.236, 1.057, 20.009], [7.416, 9.263, 19.284], [0.228, 6.568, 22.106], [5.479, 9.154, 23.209], [0.227, 1.318, 22.107], [1.978, 7.684, 21.816], [3.728, 10.448, 23.584], [10.241, 8.972, 15.97], [3.686, 0.561, 19.692], [5.643, 10.555, 16.109], [9.111, 6.667, 17.843], [7.228, 1.318, 22.109], [3.728, 6.569, 22.106], [7.478, 2.649, 18.352], [8.432, 9.78, 14.114], [1.529, 0.77, 17.762], [4.598, 3.803, 18.523], [3.181, 1.206, 11.142], [3.557, 7.834, 16.52], [0.893, 7.02, 13.804], [3.865, 6.345, 19.99], [3.682, 5.706, 15.756], [1.202, 0.387, 15.396], [10.047, 3.165, 13.856], [4.512, 6.133, 11.894], [2.315, 8.777, 14.689], [9.958, 8.579, 12.687], [0.55, 8.2, 10.266], [0.856, 4.599, 17.63], [3.317, 3.223, 16.439], [2.124, 5.052, 19.407], [7.155, 7.781, 17.607], [9.877, 0.922, 14.196], [3.719, 0.481, 16.594]]}, "notes_on_the_results": {"known_limit": "Where our DFT code holds a lanthanide's 4f shell in the core, it uses pslibrary's PAW files with an added f projector. That projector was set by agreement with VASP, so a repeat in VASP isn't wholly independent. "}, "run_times": ["melt and quench of 2 cells with the learned potential PET-MAD, 64 runs (164 atoms): 2,172 to 5,386 s each on 4 vCPUs (AMD EPYC, Intel Xeon).", "r²SCAN relaxation in our DFT code, 128 runs (164 atoms): 154 to 1,190 s each on 16 vCPUs (AMD EPYC, Intel Xeon).", "HSE06 single point in our DFT code, 4 runs (164 atoms): 457 to 624 s each on 16 vCPUs (AMD EPYC)."]}